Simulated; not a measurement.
{"formula": "SrSn2Se3", "space_group": "P-3m1", "property": "refractive index and optical absorption", "method": {"name": "r²SCAN+rVV10 by independent particles, moved to HSE06's gap, without excitons, local fields, phonons or spin–orbit coupling", "program": "dft", "known_error": "In our tests on 54 crystals with direct gaps over 1.2 eV, it missed the refractive index measured below the gap by 3% on average, while Abbe numbers were about a quarter too high, and absorption near the edge was often only half the measured."}, "caution": "Some of these results are doubtful; see the notes after them.", "values": {"refractive_index_at_long_wavelengths": 3.49, "electronic_permittivity": 12.2, "refractive_index_at_589_nm": 4.47, "refractive_index_at_589_nm_by_polarisation": {"across c": 4.73, "along c": 3.92}, "birefringence_at_long_wavelengths": 0.128, "birefringence_at_589_nm": 0.805, "abbe_number": null, "onset_of_direct_absorption_at_1_per_μm_eV": 1.3, "onset_above_band_gap_eV": 0.52, "onset_of_direct_absorption_at_10_per_μm_eV": 2.01, "direct_absorption_at_589_nm_per_μm": 13, "efficiency_of_an_ideal_solar_cell_0.5_μm_thick_by_direct_absorption_percent": 18.1}, "structure": {"cell": {"a": 4.311, "c": 10.581}, "sites": [["Sr", "1a", 0, 0, 0], ["Sn", "2d", "1/3", "2/3", 0.3386], ["Se", "1b", 0, 0, 0.5], ["Se", "2d", "1/3", "2/3", 0.8269]], "relaxed_in": "r²SCAN+rVV10", "starting_structure": "a calculated one from the Open Quantum Materials Database"}, "ground_state": {"method": "r²SCAN+rVV10", "program": "dft", "energy_above_hull_meV_per_atom": 71, "magnetic_order": "none"}, "notes_on_the_results": {"notes": ["Every transition is moved up by 0.21 eV, which makes the least direct gap 0.79 eV, as in HSE06. That is also its band gap.", "The transition across r²SCAN+rVV10's least direct gap, at Γ, is weak: its Kane energy 2|p|²/m is 0.61 eV, as a mean over polarisations (0.00 across c and 1.8 along c). The first transition at that point whose mean Kane energy is 1 eV or more lies 1.13 eV higher.", "Direct absorption that is under 1 per μm, but can still matter in a thick piece, begins at the least direct gap of 0.79 eV.", "Some polarisation reaches 1 per μm at 1.04 eV, and at 1.37 eV all of them do, a spread of 0.33 eV. By axis, it is first reached at 1.37 eV across c and 1.04 eV along c.", "Up to 8 eV, the mean ε₂, smoothed by 0.1 eV, has a peak of 25 at 3.0 eV.", "Light of 589 nm lies above the direct gap, so the index there is the real part of a complex one, which we haven't tested and which can change fast with the wavelength. The mean index doesn't rise from 656 nm to 486, where it is 4.42 and 4.28, so it has no Abbe number.", "Sunlight (AM1.5G) offers 55.3 mA/cm² above the band gap of 0.79 eV, of which a film 500 nm thick on a mirror, with no reflection at its front, absorbs 39.7. With only the radiative loss of a perfect absorber with that gap, a film's efficiency would be 18.1%.", "Spin–orbit coupling, which is left out, narrows the least direct gap by 0.06 eV, and may move the onsets by as much.", "The onsets share the error of HSE06's gap. In our tests on 27 semiconductors to which it gave under 1 eV, HSE06 missed the measured gap by 0.2 eV on average.", "The remaining notes are on the crystal's structure and ground state.", "Another structure of this formula, one from Alexandria in space group Immm, lies 15 meV per atom below the crystal.", "At its size, the gap in r²SCAN+rVV10 is typically 20 to 40% too narrow, by our tests, and can be under half the real one."]}, "run_times": {"this_property": ["HSE06 single point with band energies (6 atoms, 144 k-points, bands at 4 k-points): 15 s on 16 vCPUs (AMD EPYC).", "r²SCAN+rVV10 single point with independent-particle optics (6 atoms, 243 k-points, 79 bands, k·p interpolation between the k-points): 48 s on 4 vCPUs (Intel Xeon).", "r²SCAN+rVV10 single point with independent-particle optics (6 atoms, 243 k-points, 1 k-point for the optics, 15 empty bands): 24 s on 4 vCPUs (Intel Xeon).", "Together these used 8.8 vCPU-minutes."]}}